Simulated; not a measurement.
{"formula": "La6CoIn2C", "space_group": "R-3", "property": "electric field gradients and quadrupole couplings", "method": {"name": "r²SCAN", "program": "dft", "known_error": "In our tests on 74 crystals, 83 quadrupole couplings of various elements lay typically 10% from the measured ones, and within 25% four times in five, though small ones can be far off."}, "notes": ["The gradients are for atoms at rest. Vzz is the tensor's principal value of largest size. A coupling is the size of eQVzz/h, for the isotope's tabulated quadrupole moment Q (Stone, IAEA, INDC(NDS)-0833, 2021).", "Spin–orbit coupling is left out, which can move the gradients at and beside In. In our tests it moved some heavy elements' by next to nothing, and Bi's in Bi₂Se₃ by over half.", "The remaining notes are on the crystal's structure and ground state.", "r²SCAN puts the magnetic metals Cr, Fe and Co too low in energy beside many of their compounds, so one that has been made can seem unstable, most of all where that element is among its competing phases."], "caution": "Some of these results are doubtful; see the notes after them.", "structure": {"cell": {"a": 7.517, "c": 18.204}, "sites": [["La", "18f", 0.0082, 0.4564, 0.2479], ["Co", "3a", 0, 0, 0], ["In", "6c", 0, 0, 0.2513], ["C", "3b", 0, 0, 0.5]], "relaxed_in": "r²SCAN", "starting_structure": "a calculated one from the Alexandria database"}, "values": {"sites": {"La": {"Vzz_1e21_V_per_m2": -11.5, "asymmetry": 0.28, "isotope": "139La", "quadrupole_coupling_size_MHz": 57.1, "highest_NQR_line_MHz": 12.1}, "Co": {"Vzz_1e21_V_per_m2": -0.26, "asymmetry": 0.01, "isotope": "59Co", "quadrupole_coupling_size_MHz": 2.63, "highest_NQR_line_MHz": 0.564}, "In": {"Vzz_1e21_V_per_m2": -2.18, "asymmetry": 0.0, "Vzz_axis": "along c", "isotope": "115In", "quadrupole_coupling_size_MHz": 40.7, "highest_NQR_line_MHz": 6.78}, "C": {"Vzz_1e21_V_per_m2": -0.09, "asymmetry": 0.0}}}, "ground_state": {"method": "r²SCAN", "program": "dft", "energy_above_hull_meV_per_atom": 83, "magnetic_order": "none"}, "notes_on_the_results": {"notes": ["By Löwdin's projections, In's p orbital along the axis of Vzz holds 0.88 electrons, and the two across it 0.83 each on average. These counts move charge from anions to cations, so they compare only between sites with like neighbours, and to about 0.03 electron. In our tests an imbalance of under 0.2 electron followed the gradient poorly.", "At La, Co and C, a coarser mesh of k-points may change the gradient by up to a quarter, or by 0.04 × 10²¹ V/m² where it is small.", "The remaining notes are on the crystal's structure and ground state.", "The crystal's relaxation began in space group P-1 with 10 atoms in the primitive cell, and ended within 0.03 Å of the higher symmetry of space group R-3."]}, "run_times": {"this_property": ["r²SCAN single point with electric field gradients, 2 runs (10 atoms): 50 s (9×9×9 k-mesh) and 89 s (11×11×11 k-mesh) on 16 vCPUs (AMD EPYC).", "r²SCAN single point (10 atoms, 7×7×7 k-mesh): 43 s on 16 vCPUs (AMD EPYC).", "Together these used 49 vCPU-minutes."]}}